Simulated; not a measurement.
{"formula": "FeF4", "space_group": "P2_1/c", "property": "band gap and magnetic moments under pressure", "method": {"name": "r²SCAN+U+rVV10 (U = 2.5 eV on Fe), from cells of slightly less and more volume with the shape and atoms relaxed, at 0 K", "program": "dft", "known_error": "In our tests of r²SCAN on nine mostly stiff crystals without moments, the gap's dE/d ln V was on average 1.0 eV from the measured one and its dE/dP 7 meV per GPa, though a soft crystal's error per GPa can be many times that, and those tests say nothing of a magnet's slopes."}, "notes": ["Its molecules, chains or layers are only weakly bound to one another, so the modulus, and any slope per GPa, is rough.", "The remaining notes are on the crystal's structure and ground state.", "In our tests on five chlorides and bromides, the gap in r²SCAN with a U was up to 1.5 eV too narrow. We have tested no fluoride, whose gap may be several eV too narrow.", "r²SCAN+U+rVV10 can choose the wrong magnetic order, or give one to a crystal that really has none."], "caution": "Some of these results are doubtful; see the notes after them.", "structure": {"cell": {"a": 5.21, "b": 4.844, "c": 5.301, "beta": 117.88}, "sites": [["Fe", "2a", 0, 0, 0], ["F", "4e", 0.125, 0.1912, 0.3479], ["F", "4e", 0.3374, 0.644, 0.6275]], "relaxed_in": "r²SCAN+U+rVV10 (U = 2.5 eV on Fe)", "starting_structure": "a calculated one from the Open Quantum Materials Database"}, "values": {"gap_slope_with_pressure_meV_per_GPa": -2.1, "gap_slope_with_log_volume_eV": 0.06, "least_direct_gap_slope_with_log_volume_eV": 0.3, "log_moment_slope_with_log_volume": 0.04, "hydrostatic_bulk_modulus_GPa": 26.3}, "ground_state": {"method": "r²SCAN+U+rVV10", "program": "dft", "energy_above_hull_meV_per_atom": 27, "band_gap_eV": 1.76, "magnetic_order": "antiferromagnetic"}, "notes_on_the_results": {"notes": ["With 2% less and more volume (steps of 0.02 in ln V), and the shape and atoms relaxed, in the same magnetic order, the pressure changes by +0.58 and −0.48 GPa, which is a bulk modulus of 26.3 GPa. Each 1% of volume changes a by 0.58%, b by 0.22% and c by 0.16%, and the angles too.", "The r²SCAN+U+rVV10 gap changes by −2 meV when squeezed and by 0 meV when stretched, so dE/d ln V is 0.06 eV and dE/dP is −2.1 meV per GPa. The two sides differ, so that slope is rough.", "The least direct gap changes by −7 meV when squeezed and by +5 meV when stretched, so its dE/d ln V is 0.30 eV and its dE/dP is −11.5 meV per GPa.", "The integral of the spin density's size, which is 0.81 μB per atom, changes by −0.09% when squeezed and by +0.07% when stretched, so d ln m/d ln V is 0.04.", "A slope of under 1 eV in the volume is within the method's error, so even its sign is unsure."]}, "run_times": {"this_property": ["r²SCAN+U+rVV10 relaxation in a fixed cell, 9 runs (20 atoms, 168 k-points, spin-polarised): from 14 s (1 step) to 42 s (6 steps) on 16 vCPUs (AMD EPYC), summing to 4.1 min.", "r²SCAN+U+rVV10 single point with band energies, 3 runs (20 atoms, 168 k-points, spin-polarised): from 14 s (bands at 42 k-points) to 22 s (bands at 66 k-points) on 16 vCPUs (AMD EPYC), summing to 52 s.", "Together these used 79 vCPU-minutes."]}}